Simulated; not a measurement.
{"material": "amorphous P₁₅Ge₅Te₄₅S₃₅", "nominal_atomic_percent": {"Ge": 5.0, "P": 15.0, "S": 35.0, "Te": 45.0}, "how_its_cells_were_made": "A learned potential (a NEP) cooled 6 melts of about 100 atoms (starting temperature 1200 K) at 0.7 K/ps, under 0.3 GPa, and another, PET-MAD, annealed them. VASP, in r²SCAN+rVV10 without spin, then relaxed each glass's atoms and volume at 0 K. The melts were cooled under a load, which was chosen to bring six trial glasses near their measured densities. So fast a quench leaves more disorder than a real glass has, and the composition may really crystallise or unmix.", "caution": "Some of these results are doubtful; see the notes after them.", "cell": "Number 2 of 6. One cell's values scatter about the glass's.", "atoms_in_the_cell": {"Ge": 5, "P": 16, "S": 36, "Te": 46}, "structure": {"method": "A learned potential's quench, last relaxed in r²SCAN+rVV10 by our DFT code.", "cubic_cell_side_angstrom": 14.648, "positions_angstrom": {"Ge": [[7.28, 10.01, 8.15], [1.95, 10.84, 5.37], [0.57, 10.57, 8.72], [5.9, 12.45, 10.03], [0.27, 8.43, 3.61]], "P": [[4.87, 9.56, 12.49], [4.64, 11.42, 0.31], [13.0, 6.39, 5.64], [1.06, 5.9, 1.46], [11.67, 0.07, 6.88], [1.83, 12.67, 1.31], [4.02, 11.65, 12.79], [8.06, 13.16, 7.78], [12.8, 6.01, 3.42], [3.06, 10.52, 10.31], [8.19, 4.19, 5.37], [11.63, 13.74, 9.69], [8.22, 6.88, 7.45], [6.03, 7.18, 7.02], [4.82, 9.9, 5.1], [9.64, 1.16, 6.81]], "S": [[13.73, 4.45, 6.08], [2.65, 10.73, 0.85], [3.27, 5.03, 7.12], [3.85, 11.83, 4.79], [12.47, 0.84, 8.69], [8.4, 5.96, 9.23], [5.71, 8.52, 8.64], [7.58, 4.58, 3.46], [6.41, 14.21, 8.75], [8.33, 14.33, 5.99], [0.41, 10.64, 3.72], [11.07, 5.22, 3.0], [13.04, 12.87, 10.75], [0.33, 12.81, 14.49], [14.48, 4.83, 2.84], [7.04, 13.35, 0.97], [9.9, 14.05, 10.57], [7.0, 11.65, 6.65], [0.18, 7.53, 5.65], [8.93, 2.27, 8.25], [9.04, 8.82, 7.37], [2.26, 9.1, 8.94], [12.98, 7.93, 2.59], [0.85, 11.95, 6.98], [5.63, 9.58, 14.51], [5.11, 9.36, 3.1], [1.23, 11.57, 10.62], [2.53, 4.56, 1.34], [0.08, 6.43, 14.46], [5.66, 12.95, 12.17], [7.63, 11.0, 10.11], [1.95, 7.58, 2.39], [9.29, 6.08, 5.86], [11.37, 12.8, 7.73], [2.99, 8.89, 5.72], [4.1, 11.79, 8.92]], "Te": [[9.19, 3.58, 11.94], [11.02, 7.25, 14.14], [1.54, 14.23, 4.01], [7.18, 2.14, 10.91], [5.87, 3.36, 0.66], [11.86, 4.29, 9.65], [12.24, 3.2, 14.61], [13.47, 14.48, 3.16], [8.42, 10.79, 3.2], [2.69, 8.32, 12.92], [3.29, 5.41, 4.77], [3.12, 4.18, 12.12], [11.0, 10.94, 12.22], [13.53, 7.83, 10.85], [8.59, 8.14, 2.25], [13.11, 9.6, 13.34], [5.25, 1.72, 5.86], [3.2, 2.53, 9.66], [2.33, 0.52, 11.34], [3.17, 0.4, 7.43], [11.02, 10.78, 3.87], [6.3, 7.12, 3.43], [3.76, 2.78, 3.94], [12.61, 11.19, 1.47], [7.01, 6.42, 12.77], [14.37, 1.28, 11.73], [11.03, 1.57, 12.7], [10.58, 12.8, 0.3], [5.3, 1.87, 13.08], [10.31, 14.05, 2.86], [5.37, 14.59, 2.13], [13.95, 0.39, 0.49], [9.18, 9.22, 13.55], [2.84, 6.58, 10.76], [3.38, 14.37, 0.23], [8.74, 5.71, 0.19], [0.03, 3.73, 13.12], [14.25, 4.74, 8.45], [9.21, 1.76, 1.81], [10.85, 6.84, 10.07], [5.57, 4.91, 7.96], [4.88, 5.81, 14.5], [8.42, 0.26, 14.22], [1.03, 1.35, 6.13], [10.31, 2.66, 4.9], [12.93, 9.39, 8.69]]}}, "density": {"method": "The volume that VASP's r²SCAN+rVV10 gave after the learned potential's quench.", "known_error": "It was about 4% under the measured density in 32 chalcogenide glasses and films.", "g_per_cm3": 4.16}, "thermal_conductivity": {"method": "Calculated by the harmonic theory of Allen and Feldman, in r²SCAN+rVV10 without spin, by our plane-wave PAW DFT code. That relaxed the cell's atoms again at its volume, to 0.003 eV/Å, and found its force constants by perturbation theory, at 300 eV and Γ. They were interpolated to 4×4×4 wavevectors. The long-ranged forces of the Born charges are left out in this cell, where the filled and empty levels at that k-point, which may be a defect's, lie within 0.5 eV, and the levels there are smeared by 0.05 eV. A mode's diffusivity sums its couplings to the others by the heat flux, and we gave that sum's delta function a Gaussian's standard deviation of 0.42 meV, which is four spacings of the lower half of the modes. The modes have Bose–Einstein statistics, and the structure is frozen at every temperature. Anharmonicity, the long free paths of sound waves, any electrons' heat and a film's interfaces are left out.", "known_error": "It usually reads low, and it failed its check on changes. For about 35 chalcogenide glasses and films at room temperature, it gave a median of about 0.75 of the measured value, and 0.6 to 1.15 for eight in ten. Most bulk selenides read about 0.7, as did Ge₂Sb₂Te₅, the best-measured film, while one laboratory's films and two Te-rich glasses mostly read high. It followed the changes among bulk Ge–Ga–Se glasses, but among like tellurides it did worse than assuming none. Other temperatures are unchecked, and many such glasses soften or crystallise below 600 K.", "at_300_k_w_per_m_k": 0.123, "along_x_y_and_z_at_300_k_w_per_m_k": [0.128, 0.124, 0.117], "by_temperature_w_per_m_k": {"100 K": 0.113, "150 K": 0.119, "200 K": 0.121, "250 K": 0.123, "300 K": 0.123, "400 K": 0.124, "500 K": 0.124, "600 K": 0.125}}, "notes_on_the_results": {"caution": ["Some or all of this glass's cells have partly unmixed, into domains about as wide as a cell. So the values can depend on the cell's size, and needn't be a uniform glass's. "]}, "run_times": ["r²SCAN+rVV10 relaxation, perturbation theory and Allen–Feldman sums in our DFT code (103 atoms): 932 s on 16 vCPUs (AMD EPYC)."]}